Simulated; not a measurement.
{"material": "amorphous SiO₂/largely crystalline HfO₂ with an oxide layer of 75% Sn and 25% Ca", "family": "dipole layers between amorphous silica and largely crystalline hafnia", "design": {"dopant": "Ca", "codopant": "Sn", "share": 75}, "added_cations_1e14_per_cm2": {"Ca": 1.81, "Sn": 5.44}, "method": "Learned potentials made this structure. NEP89 quenched the two films, and PET-MAD relaxed them, and then, with every mass set to 25 u, melted the middle of the stack at 5000 K, held it at 3200 K for 4.5 ps, cooled it to 1400 K in 9 ps and then to 100 K, and relaxed it. r²SCAN at 500 eV (PAW, Γ point, dipole correction) then relaxed it for up to 12 steps, towards 0.12 eV/Å. Atoms tagged 0 stayed where the potentials put them, and those tagged 2 moved as one body. The undoped stacks' and crystalline oxides' values were calculated beforehand in the DFT code, with the same PAW files. A threshold shift is the vacuum step of a blank, which is the same stack with a layer of HfO₂, less this stack's.", "check_against_measurements": "This method missed its check: for six elements, differences between mean shifts were 0.32 V off, where 0.25 was allowed and predicting no change gives 0.44. That supports a large change's direction, and not its size. The other quantities are unchecked. No measured shift was compared for Ca. No measured shift was compared for Sn.", "limits": "There is no silicon channel, gate metal or fixed charge, and the layer was put at the interface by hand. The potentials have no explicit long-range electrostatics. PET-MAD's energies favour large dipoles more than r²SCAN's do, so it probably exaggerates differences between layers. The slab's free faces can set its gap. The melt's height is fixed by an assumed volume for each oxide, which the added thickness mostly repeats.", "note": "This is one small glass. Its step scatters from glass to glass by 0.6 to 1.2 V, depending on the layer, so only the mean of many is a prediction. A state's shares are as the DFT code divides it among the atoms, and another division would give other shares.", "zero_of_the_shifts": "The blank only adds HfO₂ to HfO₂, which should shift nothing, yet its vacuum step lies 0.26 ± 0.05 V from that of the stack with no layer, for an unknown cause. So the zero of these shifts is unsure by about that much, and those from the blank were mostly more negative than the measured ones. This layer's mean shift is negative from the blank and positive from the stack with no layer, so the calculation doesn't show which way it moves a threshold.", "threshold_shift_of_all_cells_V": {"mean": -0.205, "standard_error": 0.081, "cells": 120, "mean_from_the_stack_with_no_layer": 0.043}, "r2SCAN": {"vacuum_step_hafnia_less_silica_eV": -1.163, "slab_gap_eV": 2.79, "highest_filled_state_shares": {"O": 0.94, "Si": 0.04, "Hf": 0.0, "Sn": 0.0, "Ca": 0.02}, "lowest_empty_state_shares": {"O": 0.58, "Si": 0.02, "Hf": 0.11, "Sn": 0.29, "Ca": 0.01}, "threshold_shift_V": 0.615, "largest_force_left_eV_per_angstrom": 0.109, "dopants": {"Ca": {"effective_coordination_number": 4.24, "oxygen_bond_angstrom": 2.39, "share_of_its_oxygens_on_Si": 0.7, "share_of_its_oxygens_on_Hf": 0.3}, "Sn": {"effective_coordination_number": 5.31, "oxygen_bond_angstrom": 2.046, "share_of_its_oxygens_on_Si": 0.25, "share_of_its_oxygens_on_Hf": 0.75}}, "Si_O_Si_bridges": 42, "oxygens_on_one_Si": 12, "O_O_bonds": 0}, "structure_from_the_learned_potentials": {"cell_angstrom": [10.5, 10.5, 29.0], "elements": "O O Si Si O O O O O Si O O O Si Si Si O O Si O Si O O Si O Si O Si O O O O O O O Si Si O Si O Si Si Si O O O Si Si O Si O O O O Si O O Si O O O O O O Si O O O O O Si O Hf O O O O Hf Hf Hf O O O O O Hf O Hf O Hf O O O O Hf Hf O O Hf O O O Hf Hf Hf O O O O Hf O O Hf O O Hf Hf O O O O O O O O Hf O Hf O O O O Hf O O O Hf Hf O Hf O O Hf O O Sn O Sn Sn O O O O Sn O Sn O O Sn O Ca O Ca O O O", "tags": "0101110001010011111010110011101101100000001000010100000110111011010100112212122211112121211122221212111212221122211211221221111211121221222112121111111111111111111111", "positions_angstrom": [[4.548, 9.423, 6.124], [9.534, 3.326, 9.36], [1.286, 8.733, 8.733], [10.323, 4.458, 10.148], [1.446, 2.113, 13.36], [1.346, 3.845, 9.948], [8.358, 1.677, 8.294], [8.595, 7.397, 7.588], [8.01, 4.345, 7.4], [4.68, 5.719, 9.978], [7.079, 8.586, 5.635], [6.366, 2.876, 14.149], [4.397, 6.359, 8.511], [4.321, 5.8, 7.015], [5.012, 8.336, 12.891], [1.513, 2.151, 9.81], [8.26, 7.941, 9.968], [8.313, 4.512, 13.361], [9.318, 5.556, 12.788], [0.946, 1.65, 8.276], [9.344, 7.157, 8.995], [2.76, 8.645, 8.046], [5.847, 1.568, 9.53], [4.076, 6.204, 14.957], [8.089, 6.135, 5.408], [7.242, 4.876, 6.055], [8.441, 6.695, 12.079], [4.439, 2.459, 9.557], [3.081, 1.975, 10.361], [6.336, 0.711, 5.152], [3.848, 8.778, 11.841], [3.394, 6.415, 10.78], [6.229, 2.314, 7.192], [10.024, 4.123, 15.655], [1.58, 7.272, 12.276], [0.662, 1.818, 6.666], [0.393, 9.435, 6.058], [3.767, 2.085, 8.126], [6.037, 2.273, 5.594], [2.039, 2.406, 6.09], [8.977, 3.139, 7.863], [6.831, 1.205, 8.192], [0.408, 1.052, 12.552], [0.237, 0.528, 5.76], [6.647, 10.227, 7.571], [4.456, 2.57, 5.453], [3.451, 2.866, 6.709], [7.273, 7.269, 11.112], [1.895, 8.942, 5.617], [2.66, 7.883, 11.224], [9.952, 2.892, 6.581], [6.951, 3.549, 5.083], [3.434, 4.455, 6.991], [9.718, 8.455, 5.465], [8.378, 7.651, 6.0], [4.674, 4.075, 9.841], [10.338, 4.755, 11.752], [3.227, 8.516, 6.472], [10.285, 6.268, 13.891], [1.084, 10.057, 12.825], [0.629, 1.415, 10.931], [3.613, 6.975, 6.144], [2.487, 5.69, 14.961], [4.513, 6.908, 13.51], [6.135, 9.835, 6.074], [9.421, 5.669, 9.57], [0.512, 7.299, 8.91], [5.242, 9.446, 14.037], [0.296, 9.447, 7.672], [5.799, 5.492, 6.448], [4.851, 3.459, 14.153], [1.817, 8.929, 10.258], [1.491, 0.158, 22.388], [5.326, 8.912, 21.908], [9.04, 2.472, 18.43], [0.122, 0.162, 23.86], [1.204, 7.198, 20.306], [9.328, 1.908, 23.488], [1.49, 7.158, 22.386], [9.328, 8.906, 23.49], [0.95, 3.643, 20.101], [1.278, 0.147, 20.267], [3.936, 0.04, 20.091], [8.397, 2.039, 15.71], [5.371, 7.161, 23.867], [7.876, 6.769, 18.225], [8.183, 0.158, 23.916], [4.928, 5.645, 19.9], [2.603, 1.908, 22.104], [0.112, 5.602, 19.726], [1.727, 3.045, 16.342], [6.176, 5.521, 18.398], [0.123, 7.161, 23.861], [8.182, 3.658, 23.915], [4.075, 8.907, 23.492], [6.739, 7.158, 22.393], [0.984, 1.642, 18.253], [0.075, 5.414, 21.903], [2.689, 10.497, 18.454], [7.851, 1.908, 22.104], [4.425, 7.348, 16.053], [4.124, 3.909, 12.82], [0.588, 5.83, 15.925], [1.49, 3.658, 22.387], [5.296, 8.81, 19.751], [8.182, 7.157, 23.917], [5.371, 0.16, 23.865], [7.852, 5.409, 22.104], [9.15, 10.484, 17.136], [5.061, 1.801, 19.769], [7.853, 8.907, 22.104], [5.371, 3.66, 23.867], [4.075, 5.408, 23.493], [9.556, 7.102, 16.844], [8.736, 5.074, 19.244], [4.076, 1.907, 23.494], [7.42, 0.144, 18.036], [4.105, 2.252, 14.943], [0.076, 8.912, 21.904], [5.325, 5.413, 21.909], [6.53, 7.149, 20.327], [0.122, 3.659, 23.859], [2.93, 3.659, 23.915], [4.34, 9.351, 18.004], [9.179, 10.481, 19.763], [10.285, 1.636, 19.848], [6.361, 2.003, 18.166], [6.74, 0.157, 22.393], [6.452, 0.215, 20.062], [6.367, 3.551, 20.276], [6.983, 8.636, 18.31], [2.931, 0.158, 23.915], [10.176, 2.177, 16.582], [0.075, 1.913, 21.902], [2.604, 8.908, 22.1], [7.74, 4.826, 16.797], [9.327, 5.408, 23.489], [6.739, 3.658, 22.393], [5.324, 1.913, 21.909], [7.846, 3.811, 15.104], [1.024, 9.198, 18.059], [2.93, 7.158, 23.914], [0.032, 8.919, 19.82], [2.603, 5.408, 22.102], [9.385, 1.147, 12.952], [4.748, 9.34, 16.01], [9.311, 7.4, 19.496], [10.345, 9.129, 16.333], [0.425, 8.333, 13.535], [6.152, 6.223, 10.508], [9.332, 9.048, 14.531], [6.414, 8.298, 12.024], [4.986, 4.844, 15.129], [2.336, 1.511, 15.072], [6.449, 10.33, 16.313], [7.382, 3.75, 18.492], [0.572, 0.63, 15.641], [3.731, 4.088, 19.44], [2.239, 3.433, 18.292], [3.061, 10.463, 16.19], [7.76, 0.371, 14.251], [3.541, 1.829, 18.354], [2.176, 4.716, 12.627], [1.114, 5.224, 17.92], [3.976, 7.308, 19.764], [1.177, 7.941, 15.388]]}, "structure_after_r2SCAN": {"cell_angstrom": [10.5, 10.5, 29.0], "elements": "O O Si Si O O O O O Si O O O Si Si Si O O Si O Si O O Si O Si O Si O O O O O O O Si Si O Si O Si Si Si O O O Si Si O Si O O O O Si O O Si O O O O O O Si O O O O O Si O Hf O O O O Hf Hf Hf O O O O O Hf O Hf O Hf O O O O Hf Hf O O Hf O O O Hf Hf Hf O O O O Hf O O Hf O O Hf Hf O O O O O O O O Hf O Hf O O O O Hf O O O Hf Hf O Hf O O Hf O O Sn O Sn Sn O O O O Sn O Sn O O Sn O Ca O Ca O O O", "tags": "0101110001010011111010110011101101100000001000010100000110111011010100112212122211112121211122221212111212221122211211221221111211121221222112121111111111111111111111", "positions_angstrom": [[4.548, 9.423, 6.124], [9.534, 3.303, 9.361], [1.286, 8.733, 8.733], [10.346, 4.427, 10.131], [1.443, 2.013, 13.36], [1.365, 3.81, 9.932], [8.358, 1.677, 8.294], [8.595, 7.397, 7.588], [8.01, 4.345, 7.4], [4.674, 5.692, 9.969], [7.079, 8.586, 5.635], [6.376, 2.786, 14.11], [4.397, 6.359, 8.511], [4.321, 5.8, 7.015], [5.01, 8.246, 12.894], [1.522, 2.116, 9.815], [8.261, 7.884, 9.987], [8.367, 4.383, 13.338], [9.334, 5.47, 12.781], [0.946, 1.65, 8.276], [9.346, 7.136, 8.992], [2.76, 8.645, 8.046], [5.849, 1.558, 9.526], [4.083, 6.106, 14.936], [8.089, 6.135, 5.408], [7.242, 4.876, 6.055], [8.439, 6.6, 12.078], [4.438, 2.437, 9.564], [3.088, 1.936, 10.361], [6.336, 0.711, 5.152], [3.858, 8.72, 11.846], [3.387, 6.381, 10.768], [6.229, 2.314, 7.192], [10.048, 4.004, 15.654], [1.576, 7.22, 12.259], [0.662, 1.818, 6.666], [0.393, 9.435, 6.058], [3.767, 2.085, 8.126], [6.037, 2.273, 5.594], [2.039, 2.406, 6.09], [8.977, 3.139, 7.863], [6.831, 1.205, 8.192], [0.413, 0.963, 12.542], [0.237, 0.528, 5.76], [6.647, 10.227, 7.571], [4.456, 2.57, 5.453], [3.451, 2.866, 6.709], [7.278, 7.195, 11.119], [1.895, 8.942, 5.617], [2.657, 7.848, 11.22], [9.952, 2.892, 6.581], [6.951, 3.549, 5.083], [3.434, 4.455, 6.991], [9.718, 8.455, 5.465], [8.378, 7.651, 6.0], [4.663, 4.054, 9.826], [10.367, 4.715, 11.728], [3.227, 8.516, 6.472], [10.293, 6.174, 13.89], [1.085, 9.965, 12.815], [0.643, 1.363, 10.924], [3.613, 6.975, 6.144], [2.498, 5.596, 14.945], [4.506, 6.806, 13.482], [6.135, 9.835, 6.074], [9.465, 5.642, 9.54], [0.512, 7.299, 8.91], [5.235, 9.345, 14.046], [0.296, 9.447, 7.672], [5.799, 5.492, 6.448], [4.857, 3.358, 14.129], [1.825, 8.911, 10.259], [1.494, 0.015, 22.378], [5.329, 8.769, 21.899], [9.05, 2.339, 18.423], [0.126, 0.019, 23.851], [1.208, 7.056, 20.293], [9.331, 1.764, 23.479], [1.493, 7.015, 22.377], [9.331, 8.763, 23.481], [0.972, 3.503, 20.098], [1.282, 0.006, 20.258], [3.942, -0.106, 20.086], [8.427, 1.906, 15.677], [5.374, 7.018, 23.857], [7.881, 6.632, 18.21], [8.186, 0.014, 23.907], [4.944, 5.498, 19.89], [2.606, 1.765, 22.095], [0.112, 5.468, 19.721], [1.754, 2.915, 16.353], [6.184, 5.38, 18.38], [0.127, 7.018, 23.852], [8.186, 3.515, 23.906], [4.078, 8.764, 23.482], [6.743, 7.015, 22.384], [0.995, 1.499, 18.251], [0.079, 5.271, 21.894], [2.7, 10.374, 18.45], [7.854, 1.765, 22.095], [4.452, 7.245, 16.029], [4.139, 3.809, 12.79], [0.593, 5.713, 15.921], [1.494, 3.515, 22.378], [5.306, 8.663, 19.737], [8.185, 7.014, 23.908], [5.374, 0.017, 23.856], [7.855, 5.266, 22.094], [9.181, 10.37, 17.134], [5.073, 1.657, 19.768], [7.857, 8.764, 22.095], [5.375, 3.517, 23.858], [4.078, 5.264, 23.484], [9.584, 6.978, 16.832], [8.736, 4.934, 19.234], [4.079, 1.764, 23.484], [7.447, 0.006, 18.034], [4.111, 2.149, 14.913], [0.079, 8.769, 21.895], [5.328, 5.27, 21.9], [6.546, 7.0, 20.312], [0.126, 3.516, 23.85], [2.933, 3.516, 23.906], [4.366, 9.235, 17.991], [9.19, 10.333, 19.747], [10.289, 1.484, 19.843], [6.37, 1.859, 18.168], [6.743, 0.014, 22.384], [6.462, 0.071, 20.056], [6.394, 3.41, 20.262], [7.004, 8.5, 18.308], [2.934, 0.015, 23.906], [10.194, 2.042, 16.575], [0.079, 1.77, 21.893], [2.607, 8.765, 22.091], [7.748, 4.683, 16.77], [9.33, 5.265, 23.48], [6.742, 3.515, 22.384], [5.327, 1.77, 21.9], [7.876, 3.675, 15.075], [1.038, 9.069, 18.052], [2.933, 7.015, 23.905], [0.045, 8.772, 19.813], [2.606, 5.265, 22.093], [9.384, 1.035, 12.916], [4.77, 9.23, 16.01], [9.331, 7.258, 19.468], [10.361, 9.011, 16.331], [0.423, 8.246, 13.535], [6.158, 6.165, 10.494], [9.334, 8.928, 14.534], [6.422, 8.208, 12.046], [4.986, 4.745, 15.102], [2.349, 1.401, 15.058], [6.489, 10.185, 16.302], [7.387, 3.614, 18.464], [0.589, 0.506, 15.629], [3.738, 3.949, 19.446], [2.239, 3.3, 18.3], [3.089, 10.362, 16.177], [7.761, 0.258, 14.212], [3.544, 1.706, 18.372], [2.213, 4.661, 12.588], [1.121, 5.089, 17.915], [3.996, 7.159, 19.748], [1.198, 7.85, 15.365]]}, "run_times": ["melt and quench of 2 cells with the learned potential PET-MAD, 64 runs (166 atoms): 2,030 to 5,473 s each on 4 vCPUs (AMD EPYC, Intel Xeon).", "r²SCAN relaxation, 126 runs (166 atoms): 122 to 878 s each on 16 vCPUs (AMD EPYC, Intel Xeon).", "HSE06 single point, 4 runs (166 atoms): 543 to 712 s each on 16 vCPUs (AMD EPYC, Intel Xeon)."]}